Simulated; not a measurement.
{"title": "Ti dissolved in Mo", "series": ["Guests in Mo, on the host's site", "Ti in elemental metals, on the host's site"], "method": "Plane-wave PAW DFT in our DFT code, in a neutral periodic cell of the ideal crystal, of fixed size, at 0 K, with no zero-point energy or spin–orbit coupling. The learned potential PET-OMat-S 1.0 proposed starting structures, and gives none of the values. r²SCAN relaxed them with quicker settings: a 2×2×2 k-mesh, a smearing of 0.2 eV, coarser grids, larger cores for a host's late metals, and plane waves that fade out around 390 eV. r²SCAN's energies are single points at those structures, on a 5×5×5 mesh (interpolated from a coarser one) with that cutoff at 450 eV and a search for lower electronic and magnetic states, and are extrapolated from a smearing of 0.1 eV to none. PBEsol, RPBE and optB86b-vdW gave single points on the coarse mesh, with spin only where r²SCAN has moments and with those structures stretched to each one's own lattice, and take r²SCAN's correction for the mesh.", "definitions": "A solution energy is that of putting one guest atom in the crystal, and is positive where that costs energy. The guest comes from hexagonal close-packed Ti. A removed host atom joins the host. A relaxation volume is by how much the defect would swell a free crystal, from the cell's pressure. The strain energy is roughly what that swelling would take off the solution energy, and hasn't been taken off. A route's highest saddle includes the making of any vacancy, and so is its activation energy in equilibrium, along its easiest direction. Routes and sites that aren't listed aren't compared, and may be lower.", "known_errors": "These solution energies haven't been checked against measurements. In metals, solutes' activation energies by vacancies were on average 6% off the measured ones, and their differences 74%. That misses our mark for the differences. In tests, a final mesh 1.6 times as dense moved 9 solution energies by 0.03 eV on average (0.9% of their size, and 0.06 eV at most). Cells of twice the size moved 15 solution energies by 0.05 eV on average (1.4% of their size, and 0.19 eV at most). VASP in our DFT code's place moved 9 solution energies by 0.01 eV on average (0.3% of their size, and 0.03 eV at most).", "host": {"name": "Mo", "structure": "body-centred cubic", "space_group": "Im-3m (229)", "r²SCAN lattice constants, Å": [3.151, 3.151, 3.151], "r²SCAN bulk modulus, GPa": 273, "supercell": "108 sites, at least 13.37 Å from their images"}, "sites": {"on the Mo site": {"solution energy, eV": {"r²SCAN": -0.91, "PBEsol": -0.92, "RPBE": -0.83, "optB86b-vdW": -0.91}, "agreement": "r²SCAN, PBEsol, RPBE and optB86b-vdW put it from -0.92 to -0.83 eV, a spread of 10% of r²SCAN's value.", "in r²SCAN": {"guest's nearest atoms' distances, Å": {"Mo": [2.74, 2.74, 2.74, 2.74, 2.74, 2.74, 2.74, 2.74, 3.14, 3.14, 3.14, 3.14, 3.14, 3.14]}, "guest's Bader charge, e": 1.21, "guest's Bader volume, Å³": 9.9, "guest's moment, μB": 0.0, "relaxation volume, Å³": -0.3, "those distances in the perfect crystal, Å": {"Mo": [2.73, 2.73, 2.73, 2.73, 2.73, 2.73, 2.73, 2.73, 3.15, 3.15, 3.15, 3.15, 3.15, 3.15]}, "guest's distance from the site, Å": 0.0, "largest move of a host atom, Å": 0.01, "strain energy of the fixed cell, eV": 0.0, "atoms around the guest (x y z from it, Å)": "Mo 1.58 1.58 1.58; Mo 1.58 -1.58 1.58; Mo 1.58 1.58 -1.58; Mo -1.58 -1.58 1.58; Mo -1.58 1.58 1.58; Mo 1.58 -1.58 -1.58; Mo -1.58 1.58 -1.58; Mo -1.58 -1.58 -1.58; Mo 0.00 0.00 3.14; Mo 3.14 0.00 0.00; Mo -3.14 0.00 0.00; Mo 0.00 0.00 -3.14; Mo 0.00 3.14 0.00; Mo 0.00 -3.14 0.00"}}}, "compared": {"each route's highest saddle over the guest on its lowest site, eV": {"by vacancies": {"r²SCAN": 4.6, "PBEsol": 4.38, "RPBE": 4.11, "optB86b-vdW": 4.23}}}, "run_times": ["r²SCAN relaxation of the perfect supercell, in our DFT code (108 atoms): 127 s on 16 vCPUs (AMD EPYC).", "r²SCAN single points at the full cutoff, on the fine mesh with a search for lower electronic states, and on the coarse mesh, in our DFT code, 2 runs (108 atoms): 882 to 1,196 s each on 16 vCPUs (AMD EPYC).", "single points in PBEsol, RPBE, optB86b-vdW, in our DFT code, 2 runs (108 atoms): 174 to 363 s each on 8 vCPUs (AMD EPYC).", "relaxations of a reference crystal or molecule in each functional, in our DFT code, 4 runs (1 to 2 atoms): 5 to 13 s each on 8 vCPUs (AMD EPYC).", "a search for single sites' forms with the learned potential PET-OMat-S 1.0, which only proposes structures (108 atoms): 50 s on 4 vCPUs (AMD EPYC).", "r²SCAN relaxations of one site, in our DFT code (108 atoms): 286 s on 8 vCPUs (AMD EPYC)."]}